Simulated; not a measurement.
{"formula": "Zn2GeS4", "space_group": "I-42m", "property": "band gap under pressure", "method": {"name": "r²SCAN, from cells of slightly less and more volume with the shape and atoms relaxed, at 0 K", "program": "dft", "known_error": "In our tests of r²SCAN on nine mostly stiff crystals without moments, the gap's dE/d ln V was on average 1.0 eV from the measured one and its dE/dP 7 meV per GPa, though a soft crystal's error per GPa can be many times that."}, "notes": ["The remaining notes are on the crystal's structure and ground state.", "The gap in r²SCAN is typically 20 to 30% too narrow, by our tests."], "caution": "Some of these results are doubtful; see the notes after them.", "structure": {"cell": {"a": 5.458, "c": 9.984}, "sites": [["Zn", "4d", 0, 0.5, 0.25], ["Ge", "2a", 0, 0, 0], ["S", "8i", 0.2444, 0.2444, 0.1179]], "relaxed_in": "r²SCAN", "starting_structure": "a calculated one from the Materials Project"}, "values": {"gap_slope_with_pressure_meV_per_GPa": null, "gap_slope_with_log_volume_eV": null, "least_direct_gap_slope_with_log_volume_eV": null, "hydrostatic_bulk_modulus_GPa": 47.1}, "ground_state": {"method": "r²SCAN", "program": "dft", "energy_above_hull_meV_per_atom": 7, "band_gap_eV": 2.95, "magnetic_order": "none"}, "notes_on_the_results": {"notes": ["With 2% less and more volume (steps of 0.02 in ln V), and the shape and atoms relaxed, the pressure changes by +0.98 and −0.91 GPa, which is a bulk modulus of 47.1 GPa. Each 1% of volume changes a by 0.41% and c by 0.17%.", "The r²SCAN gap changes by +48 meV when squeezed and by −63 meV when stretched. Those make no single slope. The squeezed side alone gives a dE/d ln V of −2.38 eV and the stretched side −3.17, and neither counts as a result.", "The least direct gap changes by +51 meV when squeezed and by −63 meV when stretched. Those make no single slope. The squeezed side alone gives a dE/d ln V of −2.56 eV and the stretched side −3.17, and neither counts as a result."]}, "run_times": {"this_property": ["r²SCAN relaxation in a fixed cell, 5 runs (7 atoms, 245 k-points): from 13 s to 25 s (both of those: 2 steps) on 4 vCPUs, summing to 96 s.", "r²SCAN single point with band energies, 3 runs (7 atoms, 75 k-points, bands at 40 k-points): 13 to 14 s each on 4 vCPUs (Intel Xeon), summing to 40 s.", "Together these used 9.1 vCPU-minutes."]}}